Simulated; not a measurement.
{"formula": "Ca3Fe2Si3O12", "space_group": "Ia-3d", "property": "phonon spectrum", "method": {"name": "harmonic phonons by finite displacements in r²SCAN+U", "program": "The DFT code for the forces and phonopy 4.13 for the interpolation, with our own scripts for the force constants and sums", "known_error": "In our tests of r²SCAN on magnetic insulators, mostly with a U, the highest optical frequency at Γ, without any longitudinal shift, was typically 1% from the measured one and at worst 35% (17 crystals), and the entropy, which lacks the spins' part, up to 22% too low (4)."}, "notes": ["The force constants are from frozen waves at 3 distinct wavevectors, on a superlattice that is at least 20 Å across.", "Its magnetic state has less symmetry than its space group, as has any distortion that comes with it, which can split modes, and where it makes two kinds of one named point, the softer is listed.", "The LO–TO splitting is from Born charges and ε∞ found by perturbation theory with PBEsol+U, on the crystal as relaxed in PBEsol+U, with a U of 3.5 eV on Fe, so the longitudinal modes and the highest frequency are less sure than the rest.", "The sums over the modes are given whether or not the crystal survives to each temperature, and leave out anharmonicity, thermal expansion and the spins' part.", "An instability between the calculated wavevectors could be missed, as could a weak one to a uniform strain.", "The Debye temperature is that of a Debye spectrum with the same mean frequency, and can lie far from the usual one, which rests on the sound waves.", "The dispersion's lines are in the reciprocal axes of the conventional cell, and run from Γ up to the wave that doubles the primitive cell. A point with * is interpolated, which is least sure for the lowest branches, and can make a real mode imaginary. At ζ = 0 the longitudinal modes have their shift for that direction. Only the lowest and the highest modes are listed, and … stands for the rest.", "The remaining notes are on the crystal's structure and ground state.", "In our tests on oxides, the gap in r²SCAN with a U missed measured ones by 0.5 eV on average, and was about as often too wide as too narrow.", "r²SCAN+U can choose the wrong magnetic order, or give one to a crystal that really has none."], "structure": {"cell": {"a": 12.071}, "sites": [["Ca", "24c", 0.125, 0, 0.25], ["Fe", "16a", 0, 0, 0], ["Si", "24d", 0.375, 0, 0.25], ["O", "96h", 0.0395, 0.049, 0.6558]], "relaxed_in": "r²SCAN+U (U = 2.5 eV on Fe)", "starting_structure": "a measured one from the Crystallography Open Database"}, "values": {"has_imaginary_modes": false, "highest_frequency_cm-1": 993, "optical_frequencies_at_gamma_cm-1": [128, 128, 128, 134, 134, 134, 148, 148, 148, 156, 158, 158, 158, 167, 167, 167, 171, 171, 171, 172, 172, 178, 179, 179, 179, 180, 180, 184, 184, 184, 195, 195, 195, 207, 207, 207, 220, 220, 220, 224, 224, 227, 227, 227, 227, 233, 233, 233, 240, 240, 240, 241, 241, 241, 256, 256, 256, 260, 260, 260, 263, 271, 271, 271, 273, 273, 273, 273, 273, 273, 281, 281, 282, 282, 282, 291, 291, 291, 293, 293, 303, 303, 303, 308, 308, 308, 312, 312, 312, 313, 313, 317, 317, 317, 320, 320, 320, 324, 340, 340, 340, 341, 341, 341, 341, 343, 345, 345, 345, 347, 347, 357, 357, 357, 357, 357, 357, 362, 362, 362, 365, 365, 366, 366, 366, 369, 372, 372, 372, 376, 376, 401, 401, 418, 419, 419, 425, 425, 425, 444, 444, 444, 447, 447, 447, 473, 473, 473, 475, 475, 475, 477, 477, 477, 489, 489, 490, 490, 490, 494, 494, 501, 501, 501, 513, 536, 536, 536, 543, 543, 543, 546, 546, 546, 547, 557, 557, 557, 568, 568, 582, 582, 582, 587, 587, 599, 599, 599, 616, 811, 811, 811, 812, 812, 812, 815, 815, 815, 823, 823, 823, 823, 823, 829, 829, 829, 836, 837, 837, 837, 844, 844, 844, 844, 844, 848, 848, 848, 860, 860, 860, 862, 868, 868, 880, 880, 882, 882, 882, 914, 914, 914, 936, 968, 992, 992, 992], "frequencies_at_zone_boundary_cm-1": {"N": [86, 86, 94, 94, 131, 131, 136, 136, 141, 141, 142, 142, 148, 148, 152, 152, 154, 154, 162, 162, 172, 172, 178, 179, 180, 180, 183, 183, 188, 188, 194, 194, 200, 200, 201, 201, 203, 203, 210, 210, 216, 216, 219, 219, 220, 220, 232, 232, 233, 233, 234, 234, 238, 238, 245, 245, 249, 249, 251, 251, 259, 259, 260, 260, 263, 263, 264, 264, 267, 268, 269, 269, 275, 275, 279, 279, 289, 289, 290, 290, 294, 294, 300, 300, 303, 303, 305, 305, 315, 315, 319, 319, 320, 320, 325, 325, 327, 327, 330, 330, 332, 332, 334, 334, 338, 338, 343, 343, 344, 344, 346, 346, 349, 349, 353, 353, 354, 354, 360, 360, 361, 361, 362, 362, 368, 368, 369, 369, 372, 372, 389, 389, 394, 394, 400, 400, 413, 413, 417, 417, 433, 433, 438, 438, 444, 445, 467, 467, 468, 468, 470, 471, 472, 472, 481, 481, 481, 481, 483, 484, 492, 492, 494, 494, 503, 503, 518, 518, 532, 532, 536, 536, 543, 543, 547, 547, 548, 548, 552, 552, 573, 573, 583, 583, 589, 589, 589, 589, 590, 590, 603, 603, 809, 809, 812, 812, 816, 816, 816, 817, 820, 820, 822, 822, 824, 824, 830, 830, 833, 833, 834, 834, 840, 840, 843, 844, 849, 849, 851, 851, 854, 854, 858, 858, 867, 867, 869, 869, 884, 884, 897, 897, 929, 930, 958, 958, 974, 974, 991, 992], "H": [110, 110, 110, 110, 110, 110, 116, 116, 119, 119, 119, 119, 162, 162, 162, 162, 162, 162, 168, 168, 168, 168, 192, 192, 192, 192, 192, 192, 194, 194, 194, 194, 201, 201, 201, 202, 202, 202, 202, 202, 210, 210, 210, 210, 210, 210, 223, 223, 223, 223, 223, 223, 247, 247, 248, 248, 248, 248, 256, 256, 263, 263, 263, 263, 263, 263, 280, 280, 280, 280, 280, 280, 285, 285, 285, 285, 285, 285, 293, 293, 293, 293, 293, 294, 304, 304, 304, 304, 304, 304, 317, 317, 317, 317, 317, 317, 326, 326, 326, 326, 326, 326, 330, 330, 330, 330, 346, 346, 348, 348, 348, 348, 348, 348, 355, 355, 355, 355, 355, 355, 370, 370, 370, 370, 372, 372, 372, 372, 372, 372, 375, 375, 410, 410, 410, 410, 410, 410, 415, 415, 415, 415, 415, 415, 459, 459, 459, 460, 460, 460, 468, 468, 468, 468, 484, 484, 491, 491, 491, 492, 492, 492, 501, 501, 501, 502, 502, 502, 539, 539, 539, 539, 539, 539, 547, 547, 548, 548, 557, 558, 574, 574, 574, 574, 574, 574, 599, 599, 599, 599, 599, 599, 808, 808, 808, 808, 818, 818, 818, 818, 818, 818, 826, 826, 826, 826, 834, 834, 834, 834, 834, 834, 842, 842, 842, 842, 842, 842, 848, 849, 851, 851, 851, 851, 851, 851, 892, 892, 892, 892, 892, 892, 942, 943, 972, 972, 972, 972, 972, 972]}, "dispersion_cm-1": {"(ζ, 0, 0)": {"ζ = 0": [0, 0, 0, 128, 128, 129, 134, 134, 134, 148, 148, 149, 156, 158, 158, 158, 167, 167, 167, 171, 171, 171, 172, 172, 178, 179, 179, 179, 180, 180, 184, 184, "…", 914, 914, 914, 936, 963, 968, 992, 992, 992], "ζ = 1/2*": [63, 63, 114, 119, 124, 125, 125, 128, 134, 134, 137, 141, 141, 148, 148, 156, 156, 164, 170, 170, "…", 969, 970, 984, 984, 988], "ζ = 1": [110, 110, 110, 110, 110, 110, 116, 116, 119, 119, 119, 119, 162, 162, 162, 162, 162, 162, 168, 168, 168, 168, 192, 192, 192, 192, 192, 192, 194, 194, 194, 194, 201, 201, 201, 201, 201, 201, 202, 202, 210, 210, 210, 210, 210, 210, "…", 892, 892, 892, 942, 943, 972, 972, 972, 972, 972, 972]}, "(ζ, ζ, 0)": {"ζ = 0": [0, 0, 0, 128, 128, 129, 134, 134, 134, 148, 148, 149, 156, 158, 158, 158, 167, 167, 167, 171, 171, 171, 172, 172, 178, 179, 179, 179, 180, 180, 184, 184, "…", 914, 914, 914, 936, 963, 968, 992, 992, 992], "ζ = 1/4*": [45, 49, 80, 118, 128, 130, 131, 135, 136, 138, 146, 146, 149, 149, 150, "…", 964, 969, 986, 991, 992], "ζ = 1/2": [86, 86, 94, 94, 131, 131, 136, 136, 141, 141, 142, 142, 148, 148, 152, 152, 154, 154, 162, 162, 172, 172, 179, 179, 180, 180, 183, 183, "…", 958, 958, 974, 974, 991, 992]}, "(ζ, ζ, ζ)": {"ζ = 0": [0, 0, 0, 128, 128, 129, 134, 134, 134, 148, 148, 149, 156, 158, 158, 158, 167, 167, 167, 171, 171, 171, 172, 172, 178, 179, 179, 179, 180, 180, 184, 184, "…", 914, 914, 914, 936, 963, 968, 992, 992, 992], "ζ = 1/2*": [104, 104, 104, 104, 114, 114, 114, 114, 150, 150, 150, 150, 151, 151, 151, 151, 164, 164, 164, 164, 170, 170, 170, 170, 188, 188, 188, 188, 190, 190, 190, 190, 205, 205, 205, 205, 206, 206, 206, 206, 212, 212, 212, 212, 221, 221, "…", 884, 884, 943, 943, 943, 943, 985, 985, 985, 985], "ζ = 1": [110, 110, 110, 110, 110, 110, 116, 116, 119, 119, 119, 119, 162, 162, 162, 162, 162, 162, 168, 168, 168, 168, 192, 192, 192, 192, 192, 192, 194, 194, 194, 194, 201, 201, 201, 201, 201, 201, 202, 202, 210, 210, 210, 210, 210, 210, "…", 892, 892, 892, 942, 943, 972, 972, 972, 972, 972, 972]}}, "density_of_states": {"bin_width_cm-1": 50, "percent_of_modes": [0, 1, 5, 9, 9, 11, 12, 9, 5, 8, 6, 5, 1, 0, 0, 0, 11, 6, 1, 2]}, "mean_frequency_cm-1": 440, "mean_frequency_by_element_cm-1": {"Ca": 234, "Fe": 254, "Si": 572, "O": 490}, "debye_temperature_of_the_mean_frequency_K": 845, "widest_gap_cm-1": 192, "branch_groups": [{"branches": 192, "range_cm-1": [0, 616], "kinetic_energy_percent": {"O": 58, "Ca": 19, "Fe": 12, "Si": 11}}, {"branches": 48, "range_cm-1": [808, 993], "kinetic_energy_percent": {"O": 67, "Si": 32}}], "zero_point_energy_meV_per_atom": 81.9, "vibrational_free_energy_meV_per_atom": {"50 K": 82, "100 K": 81, "200 K": 75, "298 K": 63, "600 K": -7, "1000 K": -153}, "vibrational_entropy_J_per_K_mol_atoms": {"50 K": 0.4, "100 K": 2.5, "200 K": 8.8, "298 K": 14.9, "600 K": 28.9, "1000 K": 40.8}, "isochoric_heat_capacity_J_per_K_mol_atoms": {"50 K": 1.2, "100 K": 5.5, "200 K": 13.0, "298 K": 17.3, "600 K": 22.3, "1000 K": 23.9}, "isochoric_specific_heat_at_298_K_J_per_g_K": 0.68, "mean_on_site_force_constant_N_per_m": {"Ca": 150, "Fe": 253, "Si": 673, "O": 275}, "rms_displacement_along_one_axis_at_298_K_Å": {"Ca": 0.073, "Fe": 0.062, "Si": 0.056, "O": 0.07}, "rms_displacement_along_one_axis_at_0_K_Å": {"Ca": 0.045, "Fe": 0.038, "Si": 0.039, "O": 0.052}}, "measured": ["The measured heat capacity is 17.59 J/(K·mol of atoms), at 298 K (assessed by Robie and Hemingway, U.S. Geological Survey Bulletin 2131, 1995).", "A measured heat capacity is at constant pressure, and so tends to lie above one at constant volume. It also includes any share of the spins and of the conduction electrons.", "Measured: Debye temperature 721 K (from elastic constants, measured elastic constants).", "Measured: heat capacity 351.9 J/(mol K) (andradite, 298 K, from fitted Cp equation, calorimetry).", "Measured: heat capacity 351.8 J/(mol K) (298.15 K, evaluated compilation).", "Measured: highest zone-centre phonon 995 cm⁻¹ (andradite, highest Raman-active band, Raman spectroscopy).", "Measured: standard entropy 325 J/(mol K) (andradite, 298 K, calorimetry).", "Measured: standard entropy 316.4 J/(mol K) (298.15 K, evaluated compilation).", "Measured: standard entropy 15.82 J/(K·mol of atoms) (298.15 K, evaluated compilation)."], "ground_state": {"method": "r²SCAN+U", "program": "dft", "energy_above_hull_meV_per_atom": 0, "magnetic_order": "antiferromagnetic"}, "notes_on_the_results": {"notes": ["The optical frequencies at Γ are without the shift of the longitudinal modes, which takes none above the highest.", "The zone's boundary is listed only where a wave doubles the cell. The softest mode there has 33% of its kinetic energy on O, 27% on Ca, 26% on Fe and 15% on Si, and moves the atoms mostly across the wavevector.", "The forces are those of its calculated antiferromagnetic order at 0 K."]}, "run_times": {"this_property": ["r²SCAN+U single point, 96 runs (spin-polarised): from 75 s (160 atoms, 16 k-points) to 15 min (320 atoms, 8 k-points) on 16 vCPUs, summing to 9.8 h.", "PBEsol+U single point, 2 runs (160 atoms, spin-polarised): 70 s (2×2×2 k-mesh) and 2.0 min (3×3×3 k-mesh) on 16 vCPUs (Intel Xeon).", "PBEsol+U relaxation (160 atoms, 2×2×2 k-mesh, spin-polarised, 6 steps): 43 s on 16 vCPUs (AMD EPYC).", "PBEsol+U single point with band energies, 2 runs (160 atoms, 3×3×3 k-mesh, spin-polarised): 75 s (bands at 4 k-points) and 2.2 min (bands at 7 k-points) on 16 vCPUs.", "PBEsol+U DFPT permittivity and Born charges with their ground state (160 atoms, 3×3×3 k-mesh, further k-points of its own for the field's response, spin-polarised): 9.9 min on 16 vCPUs (Intel Xeon).", "phonopy, phonon spectrum and thermal properties from given force constants (80 atoms): 14 s on 4 vCPUs (AMD EPYC).", "phonopy, phonon density of states from given force constants (80 atoms): 7 s on 4 vCPUs (AMD EPYC).", "phonopy, phonon dispersion from given force constants (80 atoms): 6 s on 4 vCPUs (AMD EPYC).", "Together these used 162 vCPU-hours."]}}